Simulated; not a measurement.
{"material": "amorphous Sn₄₇Zn₄₀In₁₃ oxide", "family": "amorphous oxide semiconductors", "design": {"base": "Sn", "second": "In", "second_percent": 13, "third": "Zn", "third_percent": 40, "fourth": null, "fourth_percent": 0}, "nominal_atomic_percent": {"In": 5.13, "O": 60.55, "Sn": 18.54, "Zn": 15.78}, "method": "One cell of this glass, which learned potentials quenched from the melt and DFT then relaxed. One cell's values scatter about the glass's. Springs kept the hot anions from pairing. So fast a quench leaves more disorder than a real glass has, and the composition may really crystallise or unmix. VASP then calculated the cells in r²SCAN+rVV10 at one k-point, without spin. A cell counts as relaxed if no force is over 0.15 eV/Å. A learned potential proposes how the ions follow a strain or a field, and directions in which it slides are pinned. That can leave one cell's modulus a fifth too high. The moduli are Voigt's averages, an upper bound. Neighbours are counted within 1.32 times the cation's usual distance to its three nearest anions, and their means are over the cations. The mean bond length averages each kind of bond's median. The formation energy is from the elements' crystals and molecules, whose runs had their own cutoff and k-meshes, with no correction. The electrons' responses are plain r²SCAN's. ε∞ is from our DFT code, by perturbation theory on a 3×3×3 mesh, with the cells as VASP had relaxed them. The ions' part of κ is VASP's, with Born charges from a finite field at one k-point. The spectrum is VASP's, of independent electrons on a 3×3×3 mesh, with the empty bands raised by HSE06's shift. Tauc's line is fitted where α is 30,000 to 200,000 per cm, and no gap is given where it ends well below the cells' lowest transitions. The index is at 633 nm, from our DFT code's ε∞, with that spectrum's dispersion.", "check_against_measurements": {"summary": "Against measurements on dense films and bulk glasses of oxides and oxynitrides, this method's mean error, and its root-mean-square error in a change, were: density 1% low and 5% (45 cases); Young's modulus 18% low and 21% (29 cases); index 1% high and 3% (34 cases); dielectric constant κ 3% low and 37% (76 cases); Tauc gap 13% low and 23% (31 cases, and 1 with no value). Over amorphous materials of all sorts, they were 1% high and 2% for 50 bond lengths, and 1% high and 13% for 53 coordination numbers. No formation energy or thermal conductivity was compared. Those cases had ε∞ from VASP's finite field at one k-point, so the index and κ with our DFT code's ε∞ haven't been compared with measurements.", "properties": {"density": {"bar": "met", "least_change_taken_as_resolved": "12%"}, "Young's modulus": {"bar": "missed, with an error in a change of 21% (23% among films), against a bar of 11% and 64% for predicting no change", "least_change_taken_as_resolved": "26%"}, "refractive index": {"bar": "missed, with an error in a change of 4.1% among films, against a bar of 3.5% and 19% for predicting no change", "least_change_taken_as_resolved": "7%"}, "dielectric constant κ": {"bar": "missed, with an error in a change of 37% (45% among films), against a bar of 15% and 90% for predicting no change", "least_change_taken_as_resolved": "57%"}, "mean bond length": {"bar": "missed, with an error in a change of 2.7% among films, against a bar of 2% and 22% for predicting no change", "least_change_taken_as_resolved": "4%"}, "mean coordination number": {"bar": "missed, with an error in a change of 13% (15% among films), against a bar of 10% and 69% for predicting no change", "least_change_taken_as_resolved": "17%"}}}, "atoms_in_the_cell": {"In": 4, "O": 60, "Sn": 19, "Zn": 16}, "density_g_per_cm3": 6.123, "youngs_modulus_gpa": 105.089, "mean_coordination": 5.205, "mean_bond_length_angstrom": 2.047, "formation_energy_ev_per_atom": -1.679, "static_dielectric_constant": 13.058, "refractive_index": 2.11, "bulk_modulus_gpa": 96.345, "shear_modulus_gpa": 39.861, "electronic_dielectric_constant": 4.207, "hse06_gap_between_levels_at_gamma_ev": 2.1, "failures": [], "structure_from_the_learned_potential": {"cubic_cell_side_angstrom": 10.873, "positions_angstrom": {"In": [[7.697, 7.367, 2.621], [0.897, 9.818, 3.288], [4.23, 7.847, 7.825], [0.166, 2.357, 2.211]], "O": [[3.492, 6.728, 6.258], [8.172, 10.533, 8.548], [1.041, 4.183, 2.802], [1.869, 5.934, 4.478], [7.264, 0.58, 2.734], [8.987, 3.49, 0.381], [2.031, 9.452, 5.206], [8.007, 4.554, 6.35], [5.285, 6.499, 8.89], [6.949, 5.757, 3.706], [6.252, 3.045, 1.799], [4.795, 9.49, 4.296], [9.191, 2.584, 3.09], [0.995, 6.673, 1.376], [3.78, 2.365, 10.444], [4.91, 3.927, 4.047], [6.074, 3.668, 9.66], [2.803, 8.311, 2.741], [9.811, 1.852, 5.763], [3.015, 5.437, 10.49], [5.312, 9.445, 6.817], [7.866, 10.762, 5.879], [3.108, 0.984, 7.281], [8.641, 2.393, 8.251], [10.789, 7.957, 3.8], [7.228, 8.196, 9.369], [10.768, 1.06, 8.906], [7.886, 8.115, 4.672], [4.122, 8.222, 0.418], [0.2, 4.455, 6.907], [2.802, 9.304, 7.772], [7.156, 0.952, 0.052], [9.764, 0.976, 0.959], [0.991, 6.848, 7.619], [10.525, 9.185, 9.82], [9.767, 5.347, 4.57], [0.039, 4.489, 9.657], [5.046, 10.663, 9.559], [10.191, 9.565, 6.985], [9.442, 6.224, 1.782], [8.697, 8.727, 1.323], [2.245, 10.851, 10.612], [1.563, 0.83, 2.603], [8.231, 5.043, 8.941], [4.491, 0.415, 1.919], [4.361, 1.313, 5.067], [6.255, 8.749, 1.782], [8.879, 7.093, 7.358], [0.599, 9.511, 1.248], [3.502, 2.707, 2.47], [3.921, 5.692, 2.419], [2.998, 4.067, 8.09], [9.658, 6.846, 10.013], [1.177, 2.42, 0.336], [2.641, 3.64, 5.524], [6.811, 6.095, 0.816], [9.94, 10.589, 3.968], [6.905, 2.339, 4.633], [5.448, 4.128, 6.79], [5.819, 1.747, 7.863]], "Sn": [[3.678, 10.438, 5.889], [7.071, 3.505, 7.865], [5.566, 1.696, 9.987], [8.015, 2.113, 1.459], [8.497, 1.081, 4.356], [2.958, 4.289, 3.596], [0.156, 6.014, 3.252], [0.247, 0.086, 10.657], [5.322, 1.991, 3.34], [2.95, 6.766, 1.078], [10.398, 7.948, 0.712], [2.847, 1.414, 1.083], [4.45, 9.336, 2.27], [4.037, 2.685, 6.722], [10.242, 5.721, 8.236], [9.407, 0.711, 7.365], [2.05, 5.289, 6.628], [9.005, 8.73, 8.617], [8.534, 5.37, 0.098]], "Zn": [[1.865, 3.928, 10.062], [9.775, 3.759, 5.631], [6.537, 4.266, 5.015], [8.274, 6.295, 5.312], [5.8, 4.932, 2.318], [1.1, 8.75, 7.049], [7.119, 6.539, 8.329], [7.503, 10.2, 1.166], [6.554, 9.412, 5.21], [9.556, 9.043, 5.057], [5.963, 7.704, 10.765], [6.314, 10.605, 8.044], [4.45, 4.758, 9.361], [3.196, 10.829, 8.976], [2.859, 7.649, 4.612], [10.023, 2.778, 9.621]]}}, "structure_relaxed_by_dft": {"cubic_cell_side_angstrom": 10.859, "positions_angstrom": {"In": [[7.686, 7.362, 2.624], [0.903, 9.804, 3.294], [4.22, 7.843, 7.839], [0.164, 2.359, 2.21]], "O": [[3.495, 6.725, 6.263], [8.179, 10.522, 8.557], [1.041, 4.175, 2.806], [1.872, 5.937, 4.473], [7.244, 0.576, 2.736], [8.971, 3.485, 0.385], [2.021, 9.446, 5.202], [8.003, 4.55, 6.351], [5.278, 6.492, 8.886], [6.916, 5.768, 3.707], [6.246, 3.039, 1.798], [4.777, 9.467, 4.289], [9.175, 2.577, 3.092], [0.992, 6.659, 1.37], [3.769, 2.368, 10.415], [4.9, 3.922, 4.05], [6.082, 3.659, 9.66], [2.794, 8.303, 2.733], [9.808, 1.84, 5.757], [3.006, 5.44, 10.457], [5.302, 9.426, 6.815], [7.854, 10.742, 5.891], [3.098, 0.986, 7.271], [8.637, 2.385, 8.25], [10.764, 7.945, 3.794], [7.213, 8.19, 9.331], [10.778, 1.049, 8.892], [7.876, 8.11, 4.666], [4.104, 8.225, 0.394], [0.199, 4.453, 6.878], [2.792, 9.294, 7.773], [7.148, 0.946, 0.053], [9.752, 0.985, 0.942], [0.989, 6.839, 7.616], [10.528, 9.159, 9.802], [9.738, 5.329, 4.545], [0.046, 4.484, 9.64], [5.039, 10.642, 9.552], [10.185, 9.552, 6.975], [9.423, 6.213, 1.782], [8.677, 8.715, 1.303], [2.246, 10.835, 10.611], [1.56, 0.831, 2.598], [8.218, 5.034, 8.928], [4.487, 0.423, 1.909], [4.343, 1.309, 5.054], [6.238, 8.723, 1.788], [8.872, 7.081, 7.33], [0.587, 9.494, 1.259], [3.499, 2.711, 2.464], [3.913, 5.685, 2.402], [2.982, 4.061, 8.084], [9.641, 6.837, 9.995], [1.172, 2.431, 0.334], [2.636, 3.635, 5.514], [6.795, 6.088, 0.813], [9.922, 10.575, 3.954], [6.892, 2.333, 4.649], [5.438, 4.129, 6.795], [5.818, 1.741, 7.85]], "Sn": [[3.672, 10.422, 5.885], [7.067, 3.498, 7.859], [5.558, 1.691, 9.972], [8.006, 2.104, 1.46], [8.48, 1.073, 4.359], [2.958, 4.29, 3.59], [0.156, 6.004, 3.249], [0.249, 0.074, 10.647], [5.319, 1.985, 3.34], [2.943, 6.762, 1.061], [10.383, 7.93, 0.711], [2.84, 1.427, 1.08], [4.438, 9.33, 2.257], [4.029, 2.685, 6.71], [10.222, 5.702, 8.22], [9.408, 0.711, 7.364], [2.045, 5.289, 6.614], [8.999, 8.715, 8.601], [8.514, 5.363, 0.097]], "Zn": [[1.881, 3.905, 10.005], [9.756, 3.741, 5.606], [6.531, 4.284, 5.009], [8.269, 6.299, 5.325], [5.791, 4.929, 2.301], [1.1, 8.735, 7.033], [7.105, 6.525, 8.296], [7.477, 10.177, 1.15], [6.537, 9.385, 5.213], [9.546, 9.032, 5.065], [5.949, 7.696, 10.732], [6.324, 10.581, 8.038], [4.456, 4.746, 9.356], [3.184, 10.826, 8.969], [2.891, 7.645, 4.604], [10.026, 2.761, 9.626]]}}, "run_times": ["r²SCAN response to a field in our DFT code, 4 runs (99 to 104 atoms): 31 to 35 s each on one H100."]}